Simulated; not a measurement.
{"formula": "Hf3N4", "space_group": "I-43d", "property": "point defect", "of": {"defect": "Si on N's site"}, "method": {"name": "HSE06 supercell at one k-point, with the atoms held where r²SCAN left them after a search in PBEsol, and corrected for its size", "program": "VASP 6.6.1, with our DFT code for the band gap and the permittivities, and pydefect 0.10.1 for the correction", "known_error": "Only two deep acceptors' levels were checked, which were 0.06 and 0.13 eV deeper than measured."}, "notes": ["The remaining notes are on the crystal's structure and ground state.", "The measured crystal that matches it was made under high pressure, and may be only metastable at normal pressure.", "A real form can lie above another if it is made at high pressure or temperature. DFT can also misrank two forms, as r²SCAN puts rutile above anatase, and hcp Co above bcc.", "The gap in r²SCAN is typically 20 to 30% too narrow, by our tests.", "With spin–orbit coupling a gap in r²SCAN is usually too narrow, so it needn't be nearer the real one than the gap without."], "caution": "Some of these results are doubtful; see the notes after them.", "values": {"host_band_gap_eV": 1.95, "stable_charges": [3, 1, -1], "further_charges_may_be_stable": true, "transition_levels": [{"charges": "+3/+1", "above_valence_band_eV": 1.08, "below_conduction_band_eV": 0.87}, {"charges": "+1/-1", "above_valence_band_eV": 1.43, "below_conduction_band_eV": 0.52}]}, "structure": {"cell": {"a": 6.708}, "sites": [["Hf", "12a", 0.375, 0, 0.25], ["N", "16c", 0.0649, 0.0649, 0.0649]], "relaxed_in": "r²SCAN", "starting_structure": "a measured one from the Crystallography Open Database"}, "ground_state": {"method": "r²SCAN", "program": "our DFT code", "energy_above_hull_meV_per_atom": 87, "magnetic_order": "none"}, "notes_on_the_results": {"notes": ["Charges from +3 to −1 were calculated, in a supercell of 56 atoms whose images lie 9.5 Å apart. There, at one mean-value k-point, away from Γ, VASP relaxed 13 defect structures with PBEsol, and then, with r²SCAN, the best at each charge that the defect held. A relaxation stops, often at its first step in the second functional, once it is predicted to gain under 4 meV more in the first or 8 meV in the second, and that gain is counted. One that runs out of steps may have up to 50 meV left. The size correction (after Kumagai and Oba) uses a static permittivity of 41.", "VASP then ran HSE06 on five of the defect's structures and on the perfect cell, with the atoms held. Those are the states that were stable in r²SCAN or might become so, and the hybrid hasn't tested any other charge. The valence-band top is the perfect cell's highest level, moved by r²SCAN's step from its k-point to the true top, and the gap of 1.9 eV is HSE06's by our DFT code. These values leave out spin–orbit coupling, which narrows the ground state's gap by 0.11 eV.", "As the Fermi level rises through the gap, the defect's charge goes from +3 to +1, then −1. (+3/+1) lies 1.08 eV above the valence-band top and 0.87 eV below the conduction-band bottom. It takes more than one electron at once (negative U), and there the charge +2 lies 0.39 eV higher. (+1/−1) lies 1.43 eV above the valence-band top and 0.52 eV below the conduction-band bottom. It takes more than one electron at once (negative U), and there the charge 0 lies 0.24 eV higher.", "Counting from the valence-band top, the study from r²SCAN's energies, in the same gap, has (+3/+1) at 1.00 eV; (+1/−1) at 1.37 eV.", "At a charge of −1, it has 6 Hf at 2.43 to 2.49 Å and 4 N at 2.61 to 2.86 Å, where N had 6 Hf at 2.19 to 2.46 Å and 4 N at 2.63 to 2.90 Å. At a charge of +1, it has 3 N at 1.87 to 2.81 Å and 3 Hf at 2.45 to 2.61 Å, where N had 6 Hf at 2.19 to 2.46 Å and 3 N at 2.63 Å (of which 3 Hf are now 2.40 to 2.58 Å away), and lies 0.4 Å off the site. At a charge of +3, it has 2 N at 1.83 Å and 3 Hf at 2.50 to 2.57 Å, where N had 6 Hf at 2.19 to 2.46 Å and 3 N at 2.63 Å (of which 3 Hf are now 2.46 to 2.62 Å away and 1 N is now 2.87 Å away), and lies 0.4 Å off the site, and 2 N atoms have moved 0.5 to 0.7 Å towards the defect's site.", "Not every starting structure settled in the search for a distortion that traps an electron at a charge of +1, so a lower state at a charge of 0 may have been missed.", "No charge more positive than +3 was calculated, though it may reach one, so a level may be missing. Only the nearest neighbours are listed, so longer bonds may be left out.", "The remaining notes are on the crystal's structure and ground state.", "The crystal lies 87 meV per atom above another structure of this formula, one from OQMD in space group C2/m."]}, "run_times": {"this_property": ["Our DFT code, HSE06 single point with band energies (14 atoms, 5×5×5 k-mesh, bands at 1 k-point): 54 s on 16 vCPUs (AMD EPYC).", "Our DFT code, r²SCAN single point with band energies (14 atoms, 5×5×5 k-mesh, bands at 4 k-points): 10 s on 4 vCPUs (AMD EPYC).", "Our DFT code, r²SCAN DFPT Γ-point phonons, permittivity and Born charges with their ground state (14 atoms, 6×6×6 k-mesh, further k-points of its own for the field's response): 65 s on 16 vCPUs (AMD EPYC).", "pydefect, finite-size charge corrections, 18 runs: 2 to 4 s each on 4 vCPUs (AMD EPYC), summing to 47 s.", "Its runs, timed or not, include those on the perfect crystal, and the semilocal search for the defect's structures."]}}